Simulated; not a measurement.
{"formula": "Ca2ScTaN4", "space_group": "P2/m", "property": "surface energy and band edges", "of": {"face": "(1 1 1)", "termination": "2 N, with Ca2ScTa at 0.12 Å beneath it as cut"}, "method": {"name": "r²SCAN on a slab, with HSE06 for the band edges that are marked so", "program": "dft", "known_error": "In our tests on ten faces, ionisation energies were on average 0.4 eV off in HSE06 and 0.8 in r²SCAN, and up to 1.1 and 1.7 too low (MgO), and seven faces' affinities 0.3 and 0.4 eV off on average, and up to 0.9 and 1.2; the surface energy is untested."}, "notes": ["The cut breaks 9.3 Ca–N (2.42 to 2.48 Å), 4.7 Sc–N (2.24 Å) and 4.7 Ta–N (2.17 Å) bonds per nm², for the two new faces together.", "The slab is bare and stoichiometric. A learned potential (PET-OMat) chose its cut and starting positions, from which r²SCAN relaxed it, with its middle held. A reconstruction may have been missed.", "The values leave out spin–orbit coupling."], "caution": "Some of these results are doubtful; see the notes after them.", "structure": {"cell": {"a": 5.597, "b": 3.223, "c": 5.823, "beta": 108.54}, "sites": [["Ca", "1a", 0, 0, 0], ["Ca", "1e", 0.5, 0.5, 0], ["Sc", "1f", 0, 0.5, 0.5], ["Ta", "1g", 0.5, 0, 0.5], ["N", "2m", 0.2542, 0, 0.7099], ["N", "2n", 0.2752, 0.5, 0.2894]], "relaxed_in": "r²SCAN", "starting_structure": "a calculated one from the Alexandria database", "slab": {"atoms": 64, "thickness_A": 18.5, "surface_cell": {"a": 6.46, "b": 6.66, "gamma": 90.0}}}, "values": {"surface_energy_J_per_m2": 0.89, "ionisation_energy_eV": 3.27, "electron_affinity_eV": 3.01, "ionisation_energy_hse06_eV": 3.61, "electron_affinity_hse06_eV": 2.78, "gap_at_face_eV": 0.27, "tensile_surface_stress_averaged_over_directions_N_per_m": 1.8, "outer_atoms_move_out_from_slab_middle_A": {"N": {"least": -0.18, "greatest": 0.06}}}, "ground_state": {"method": "r²SCAN", "program": "dft", "energy_above_hull_meV_per_atom": 24, "magnetic_order": "none"}, "notes_on_the_results": {"notes": ["Relaxed in a learned potential, the crystal itself gains a little by distorting, which may have lowered this surface energy by up to 0.05 J/m².", "The remaining notes are on the crystal's structure and ground state.", "In r²SCAN, a gap as narrow as this crystal's is often half the real one, or less."]}, "run_times": {"this_property": ["The learned potential PET-OMat, first guess at the structure, which DFT may not use (8 atoms): 5 s on 4 vCPUs (AMD EPYC).", "The learned potential PET-OMat, screening and relaxations of candidate slabs, 3 runs (at most 128 atoms): from 31 s (1 face) to 2.7 min (13 faces) on 16 vCPUs, summing to 4.0 min.", "r²SCAN relaxation in a fixed cell, 4 runs (cell with vacuum): from 37 s (40 atoms, 16 k-points, 6 steps) to 2.4 min (88 atoms, 12 k-points, 8 steps) on 16 vCPUs (Intel Xeon), summing to 4.5 min.", "r²SCAN single point, 9 runs: from 15 s (40 atoms, 9 k-points, cell with vacuum) to 3.0 min (40 atoms, 153 k-points, cell with vacuum) on 16 vCPUs (Intel Xeon), summing to 11 min.", "r²SCAN single point, 3 runs (8 atoms): from 13 s (360 k-points) to 27 s (420 k-points) on 4 vCPUs (Intel Xeon), summing to 56 s.", "r²SCAN single point with band energies, 2 runs (cell with vacuum): 79 s (64 atoms, 25 k-points, bands at 20 k-points) and 2.5 min (88 atoms, 20 k-points, bands at 17 k-points) on 16 vCPUs (Intel Xeon).", "r²SCAN single point with band energies, 2 runs (8 atoms, bands at 1 k-point): 5 s (150 k-points) and 12 s (250 k-points) on 4 vCPUs (Intel Xeon).", "HSE06 single point with band energies, 2 runs (8 atoms, 150 k-points): 18 s (bands at 3 k-points) and 23 s (bands at 5 k-points) on 16 vCPUs (AMD EPYC).", "HSE06 single point (8 atoms, 150 k-points): 39 s on 16 vCPUs (AMD EPYC).", "HSE06 single point, 2 runs (cell with vacuum): 72 s (40 atoms, 9 k-points) and 3.6 min (56 atoms, 6 k-points) on 16 vCPUs (Intel Xeon).", "Together these used 7.9 vCPU-hours.", "These runs were for 3 cuts of its faces together."]}}